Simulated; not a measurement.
{"formula": "Ce3S4", "space_group": "I-43d", "property": "a calculation that gave no result", "of": {"calculation": "a slab", "settings": {"faces": 3, "most_electrons": 2100, "hybrid_electrons": 1200, "states": true, "thickness": 12, "hybrid": false}, "face": "(2 1 1)", "cut": "1 of 2"}, "method": {"name": "a slab, for the crystal as relaxed in r²SCAN", "program": "dft"}, "notes": ["The remaining notes are on the crystal's structure and ground state.", "r²SCAN leaves the 4f electron of trivalent Ce at the Fermi level, which can make an insulator a metal. A partly filled 4f shell has several states in r²SCAN, and a calculation can end in one that is up to 0.1 eV per atom above the lowest.", "r²SCAN can give a metal moments that are too large, or that the real one lacks, and can choose the wrong order."], "caution": "Some of these results are doubtful; see the notes after them.", "structure": {"cell": {"a": 8.681}, "sites": [["Ce", "12a", 0.375, 0, 0.25], ["S", "16c", 0.074, 0.074, 0.074]], "relaxed_in": "r²SCAN", "starting_structure": "a calculated one from the Materials Project"}, "ground_state": {"method": "r²SCAN", "program": "dft", "energy_above_hull_meV_per_atom": 1, "magnetic_order": "ferromagnetic", "kind_of_order_is_decided_in_this_method": false}, "notes_on_the_results": {"notes": ["Those differ slightly, which adds to the error of any difference between the runs, and can by itself fail a check.", "The slab of (2 1 1) gave no values. A run needed more time or memory than it was given.", "The remaining notes are on the crystal's structure and ground state.", "The magnetic order is undecided, since an order that lay near or below parallel spins in rougher runs has no final run on this structure.", "A distortion to a lower symmetry shifts atoms by up to 0.02 Å, which is averaged out in the structure that is given."]}, "run_times": {"this_calculation": ["The learned potential PET-OMat, first guess at the structure, which DFT may not use (28 atoms): 12 s on 4 vCPUs (Intel Xeon).", "The learned potential PET-OMat, screening and relaxations of candidate slabs, 4 runs: from 52 s (at most 96 atoms, 1 face) to 99 s (at most 96 atoms, 7 faces) on 16 vCPUs, summing to 4.8 min.", "r²SCAN relaxation in a fixed cell, with its SCF unconverged, 8 runs (spin-polarised, cell with vacuum): from 22 min (28 atoms, 25 k-points) to 5.8 h (84 atoms, 9 k-points) on 16 vCPUs (AMD EPYC), summing to 31 h.", "r²SCAN relaxation in a fixed cell, unfinished (56 atoms, 15 k-points, spin-polarised, cell with vacuum): 5.0 h on 32 vCPUs (AMD EPYC).", "r²SCAN relaxation in a fixed cell, 3 runs (spin-polarised, cell with vacuum): from 6.7 min (28 atoms, 25 k-points, 7 steps) to 17 min (56 atoms, 15 k-points, 6 steps) on 16 vCPUs (AMD EPYC), summing to 38 min.", "r²SCAN single point, 3 runs (spin-polarised, cell with vacuum): from 6.8 min (28 atoms, 64 k-points) to 33 min (56 atoms, 40 k-points) on 16 vCPUs (AMD EPYC), summing to 58 min.", "r²SCAN single point, with its SCF unconverged, 3 runs (28 atoms, spin-polarised): from 41 min (384 k-points) to 84 min (400 k-points) on 16 vCPUs (AMD EPYC), summing to 3.4 h.", "r²SCAN single point, with its SCF unconverged, 2 runs (56 atoms, 192 k-points, spin-polarised): 2.3 to 4.3 h each on 32 vCPUs (AMD EPYC).", "r²SCAN single point, 3 runs (28 atoms, spin-polarised): from 68 min (384 k-points) to 4.7 h (400 k-points) on 32 vCPUs (Intel Xeon), summing to 7.4 h.", "r²SCAN single point, out of memory (56 atoms, 192 k-points, spin-polarised): 3 s on 32 vCPUs (AMD EPYC).", "r²SCAN relaxation in a fixed cell (28 atoms, 25 k-points, spin-polarised, cell with vacuum, 6 steps): 67 min on 32 vCPUs (AMD EPYC).", "r²SCAN relaxation in a fixed cell, out of memory, 3 runs (84 atoms, 9 k-points, spin-polarised, cell with vacuum): 3 to 4 s each on 32 vCPUs (AMD EPYC), summing to 10 s.", "Together these used 1227 vCPU-hours."]}}